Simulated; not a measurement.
{"formula": "W3FeB3", "space_group": "Cmcm", "property": "magnetic ground state among collinear orders", "method": {"name": "r²SCAN", "program": "dft", "known_error": "On metals of V to Ni other than oxides and halides in our tests, it told rightly whether a magnet has a net moment or is an antiferromagnet in 82 of 96, made strong magnets' net moments 14% too large on average, and gave moments to 13 of 22 that have no magnetic order. Its competing phases and elements may have used any of our builds. Put on one zero, their energies agreed within 0.13 meV per atom in nine of ten, but about one magnetic run in fifty ended in another state."}, "notes": ["The moments are spins alone, and a site's is that within a sphere whose radius is about 0.4 of its atom's shortest bond.", "A label such as W1 counts that element's sites, in the structure's order.", "The values with spin–orbit coupling rest on a further run, with no atom moved and the spins started along c. All the others leave it out.", "Moments that are too large can reverse the polarisation's sign, as they do in iron.", "r²SCAN puts the magnetic metals Cr, Fe and Co too low in energy beside many of their compounds, so one that has been made can seem unstable, most of all where that element is among its competing phases.", "In our tests r²SCAN made most magnetic metals' net moments too large, a few by over half. A weak moment can be several times too large, and even a large one may not be real."], "caution": "Some of these results are doubtful; see the notes after them.", "structure": {"cell": {"a": 3.135, "b": 8.494, "c": 10.868}, "sites": [["W", "4c", 0, 0.0036, 0.25], ["W", "8f", 0, 0.2915, 0.1075], ["Fe", "4a", 0, 0, 0], ["B", "4c", 0, 0.7114, 0.25], ["B", "8f", 0, 0.4089, 0.6059]], "relaxed_in": "r²SCAN", "starting_structure": "a guess, made by putting other elements into another crystal's structure, and relaxing or resizing it with learned potentials"}, "values": {"magnetic_order": "ferromagnetic", "kind_of_order_is_decided_in_this_method": true, "net_moment_μB_per_formula_unit": 1.57, "magnetisation_T": 0.25, "site_moments_μB": {"W1": -0.06, "Fe": 1.58}, "spin_polarisation_at_fermi_level_percent": -18, "with_spin_orbit": {"sizes_of_spin_moments_μB": {"Fe": 1.55}, "net_spin_moment_μB_per_formula_unit": 1.49}, "without_it_on_the_same_k_points": {"sizes_of_spin_moments_μB": {"Fe": 1.56}, "net_spin_moment_μB_per_formula_unit": 1.52}, "list_of_orders": [{"order": "parallel spins", "energy_meV_per_magnetic_atom": 0}, {"order": "spins opposed in none of the Fe–Fe pairs at 3.13 Å, none at 4.53 Å and half at 5.43 Å", "energy_meV_per_magnetic_atom": 13.1}, {"order": "spins opposed in none of the Fe–Fe pairs at 3.13 Å, none at 4.53 Å and all at 5.43 Å", "energy_meV_per_magnetic_atom": 30}, {"order": "spins opposed in none of the Fe–Fe pairs at 3.13 Å, all at 4.53 Å and none at 5.43 Å", "energy_meV_per_magnetic_atom": 35}, {"order": "spins opposed in all of the Fe–Fe pairs at 3.13 Å, half at 4.53 Å and none at 5.43 Å", "energy_meV_per_magnetic_atom": 106}]}, "ground_state": {"method": "r²SCAN", "program": "dft", "energy_above_hull_meV_per_atom": 5}, "notes_on_the_results": {"notes": ["By their coarse meshes of k-points, the list's energies can be several meV off.", "The polarisation is averaged over about 0.1 eV, and is negative since it favours the minority spin.", "This is the lowest state found from 16 collinear starts. The list's distances and energies, per Fe, are from rougher runs with fewer k-points, on the structure relaxed from parallel spins. With the two compared states relaxed and with the full k-points, the best other state of short period (spins opposed in none of the pairs at 3.13 Å, none at 4.53 Å and all at 5.43 Å) lies 28 meV per Fe higher. An order that turns over less often, as with two layers up and two down, or unevenly, as with one spin in four, lies closer to parallel spins, at +12.2 meV per Fe with the full k-points, but isn't counted as the best other state. The list leaves out further states, from +40 up."]}}